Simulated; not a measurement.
{"formula": "Cs3Nb2AsSe11", "space_group": "Cc", "property": "the gap and the moments in HISS, a hybrid with two range separations", "method": {"name": "a middle-range hybrid, starting from the crystal as relaxed in r²SCAN+rVV10", "program": "dft", "run_in": "HISS", "in_general": "HISS has exact exchange only at middle range (Lucero et al., 2012). Spin–orbit coupling and zero-point motion are left out. Allowing for those, in our tests it usually beat HSE06 in main-group semiconductors above 1.5 eV (tetrahedral ones mostly within 0.3), copper and silver halides, and wide-gap ionic crystals, though there it stays too narrow. Narrower gaps were too wide, and transition-metal oxides' by up to 3 eV. The DFT code gives the levels and the moments, and our own scripts find the band edges among them.", "caveats": ["The authors of HISS fitted its three parameters partly to the band gaps of a small set of solids, and this crystal may have been among them."]}, "notes": ["The DFT code calculated the crystal as relaxed in r²SCAN+rVV10, with no atom moved, in HISS, which has exact exchange only at middle range, on PBE: at most 36%, where two electrons are 0.8 Å apart, and none where they meet or are far apart."], "values": {"band_gap_by_HISS_in_eV": 2.23, "excess_of_the_least_direct_gap_over_the_band_gap_by_HISS_in_eV": 0.11}, "structure": {"cell": {"a": 15.275, "b": 13.748, "c": 10.223, "beta": 98.51}, "sites": [["Cs", "4a", 0, 0.0682, 0], ["Cs", "4a", 0.1064, 0.4217, 0.7595], ["Cs", "4a", 0.2501, 0.0761, 0.6695], ["Nb", "4a", 0.1967, 0.2325, 0.2742], ["Nb", "4a", 0.3784, 0.2998, 0.0877], ["As", "4a", 0.4628, 0.1658, 0.8279], ["Se", "4a", 0.0268, 0.1659, 0.6712], ["Se", "4a", 0.0874, 0.31, 0.0856], ["Se", "4a", 0.1132, 0.3379, 0.4324], ["Se", "4a", 0.1305, 0.0868, 0.3299], ["Se", "4a", 0.2024, 0.2122, 0.0195], ["Se", "4a", 0.2929, 0.4608, 0.029], ["Se", "4a", 0.3005, 0.4055, 0.2478], ["Se", "4a", 0.3229, 0.2586, 0.4736], ["Se", "4a", 0.3638, 0.1716, 0.2918], ["Se", "4a", 0.3907, 0.1115, 0.013], ["Se", "4a", 0.3954, 0.3221, 0.8352]], "relaxed_in": "r²SCAN+rVV10", "starting_structure": "a measured one from the Crystallography Open Database"}, "notes_on_the_results": {"notes": ["Band gap (HISS): 2.23 eV, indirect, from Γ to a point near k = (0.89, 0, −0.56). The least direct gap is 2.34 eV, at Γ. r²SCAN+rVV10's own gap is 1.41 eV, and its least direct gap is 1.52 eV. Here k is in the reciprocal axes of the conventional cell."]}, "run_times": {"this_calculation": ["HISS single point with band energies (34 atoms, 9 k-points, bands at 7 k-points): 16 min on 32 vCPUs (Intel Xeon)."]}}